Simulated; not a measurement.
{"formula": "NiTe2", "space_group": "P-3m1", "property": "relaxed structure and ground state", "method": {"name": "r²SCAN", "program": "VASP 6.6.1", "in_general": "The crystal is relaxed with density functional theory in VASP, a plane-wave PAW code, using r²SCAN, a meta-GGA functional, with spin. DFT starts from a learned potential's guess (PET-MAD or PET-OMat) where that lies near the starting structure, and from the starting structure too where the guess goes far. A few collinear magnetic orders are tried wherever a moment survives, and the relaxation keeps the starting symmetry unless such an order lowers it. All this is at 0 K, for perfectly ordered crystals, without zero-point energy, spin–orbit coupling, a Hubbard U or long-range dispersion forces. VASP gives the energies, forces and stresses, and our own optimiser moves the atoms and the cell, with the stress corrected for the finite cutoff."}, "structure": {"cell": {"a": 3.861, "c": 5.43}, "sites": [["Ni", "1a", 0, 0, 0], ["Te", "2d", "1/3", "2/3", 0.2394]], "relaxed_in": "r²SCAN", "starting_structure": "a measured one from the Crystallography Open Database", "before_relaxation": {"space_group": "P-3m1", "cell": {"a": 3.869, "c": 5.308}, "sites": [["Ni", "1a", 0, 0, 0], ["Te", "2d", "1/3", "2/3", 0.25]]}}, "values": {"volume_Å3_per_atom": 23.36, "density_g_per_cm3": 7.44, "formation_energy_eV_per_atom": -0.229, "cohesive_energy_eV_per_atom": 3.28, "band_gap_eV": 0.0, "magnetic_order": "none"}, "measured": ["Measured at an unlisted temperature: a = 3.869 Å and c = 5.308 Å (Tengner, Zeitschrift für anorganische und allgemeine Chemie 239, 126, 1938; COD 1539163). Cells that old were often given in kX units, and so may be 0.2% too short. The relaxed volume is 1.9% larger. In the measured cell, the relaxed fractional coordinates put every atom within 0.06 Å of its measured place."], "notes_on_the_results": {"notes": ["Relaxed NiTe₂: space group P-3m1, 3 atoms in the primitive cell, 23.36 Å³ per atom, 7.44 g/cm³", "Neighbours: Ni has 6 Te at 2.58 Å [NiTe₆ octahedron, angles 83 to 97°]. Te has 3 Ni at 2.58 Å. The shortest Ni–Ni distance is 3.86 Å.", "The strongest bonds, judged by their lengths, form layers, and the shortest contact between those is Te–Te at 3.60 Å.", "Formation energy: −0.229 eV per atom, from ferromagnetic fcc Ni (space group Fm-3m) and trigonal Te (space group P3_121).", "Magnetism: no moments. Weak ones appear on a coarse mesh of k-points, but not on the finest.", "Band gap (r²SCAN): none, so it is a metal. The density of states at the Fermi level, averaged over about 0.1 eV, is 0.51 per eV per atom."]}, "run_times": {"this_calculation": ["VASP, r²SCAN single point, 7 runs (light settings): from 41 s (3 atoms, 384 k-points) to 7.5 min (6 atoms, 192 k-points, spin-polarised) on 4 vCPUs (Intel Xeon), summing to 20 min.", "The learned potential PET-OMat, finite-difference Hessian to precondition DFT's relaxation, 5 runs (3 atoms): 8 to 11 s each on 4 vCPUs, summing to 48 s.", "VASP, r²SCAN relaxation, 4 runs (3 atoms): from 4.1 min (384 k-points, spin-polarised, 5 steps) to 9.5 min (1,920 k-points, spin-polarised, 4 steps) on 16 vCPUs, summing to 26 min.", "VASP, r²SCAN relaxation (3 atoms, 288 k-points, 4 steps): 2.7 min on 4 vCPUs (Intel Xeon).", "VASP, r²SCAN single point with band energies (3 atoms, 700 k-points, bands at 195 k-points): 2.5 min on 4 vCPUs (Intel Xeon).", "Together these used 8.8 vCPU-hours."]}}